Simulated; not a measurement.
{"formula": "Ca2LaPaSe6", "space_group": "R3", "property": "effective masses", "method": {"name": "r²SCAN+rVV10 without spin–orbit coupling or phonons, as the bare bands' conductivity masses, averaged over each edge's carriers at 300 K", "program": "The DFT code and BoltzTraP2 26.3.1"}, "notes": ["A carrier's mass is the harmonic mean over directions.", "The distance to the next band is the least at one k-point, among the states within 0.1 eV of the edge.", "A density-of-states mass gives the effective density of states at 300 K, and can lie under the conductivity mass where a band isn't parabolic.", "Values are capped at 50 mₑ. A heavier mass is only rough, and the interpolation's noise can make it far too light.", "In reality an actinide's 5f bands are much changed by spin–orbit coupling and by correlation, which are left out, so the figures for any edge that is made of them are only a rough guide.", "Coordinates of k are in the reciprocal axes of the conventional cell.", "The remaining notes are on the crystal's structure and ground state.", "Few compounds of Pa have been made, so a missing competing phase is likelier than usual.", "The gap in r²SCAN+rVV10 is typically 20 to 30% too narrow, by our tests.", "With spin–orbit coupling a gap in r²SCAN+rVV10 is usually too narrow, so it needn't be nearer the real one than the gap without."], "caution": "Some of these results are doubtful; see the notes after them.", "structure": {"cell": {"a": 7.329, "c": 19.542}, "sites": [["Ca", "3a", 0, 0, 0], ["Ca", "3a", 0, 0, 0.4911], ["La", "3a", 0, 0, 0.2001], ["Pa", "3a", 0, 0, 0.6906], ["Se", "9b", 0.0067, 0.7111, 0.5997], ["Se", "9b", 0.0356, 0.3385, 0.7648]], "relaxed_in": "r²SCAN+rVV10", "starting_structure": "a calculated one from the Alexandria database"}, "values": {"electron_mass_mₑ": "over 50", "electron_masses_by_direction_mₑ": {"in the ab plane": "over 50", "along c": "over 50"}, "electron_density_of_states_mass_mₑ": 34, "effective_density_of_conduction_states_at_300_K_per_cm3": 4.9e+21, "conduction_bottom_at": "zone-boundary point k = (0.5, 0, 0.5)", "distance_to_the_next_conduction_band_eV": 0.16, "hole_mass_mₑ": 3.4, "hole_masses_by_direction_mₑ": {"in the ab plane": 3.5, "along c": 3.2}, "hole_density_of_states_mass_mₑ": 11, "effective_density_of_valence_states_at_300_K_per_cm3": 8.7e+20, "valence_top_at": "near k = (0.65, −0.4, 0.2)", "distance_to_the_next_valence_band_eV": 0.01}, "ground_state": {"method": "r²SCAN+rVV10", "program": "dft", "energy_above_hull_meV_per_atom": 87, "magnetic_order": "none"}, "notes_on_the_results": {"notes": ["The conduction band comes within 0.02 eV of its bottom at a point near k = (0.65, −0.4, 0.2) too.", "Electrons, whose edge lies at the zone-boundary point k = (0.5, 0, 0.5): 200 mₑ in the ab plane and 1300 along c, with a harmonic mean of 280. Their band comes within 0.02 eV of that edge at a point near k = (0.65, −0.4, 0.2), where the gap counts as direct. Their density-of-states mass, with all bands and valleys, is 33.6 mₑ. At the edge's own wavevector, the next band lies 0.20 eV higher. Among the states within 0.1 eV of the edge, that vertical distance falls to about 0.16 eV.", "HSE06 puts a band edge in another valley, so the masses may differ from these."], "on_the_method": {"known_error": "We have no test on bands as narrow as its electrons' and holes', whose masses depend strongly on the functional, and whose real carriers often hop as small polarons."}}, "run_times": {"this_property": ["r²SCAN+rVV10 single point with band energies, 5 runs (10 atoms, 50 k-points): from 22 s (bands at 40 k-points) to 52 s (bands at 320 k-points) on 16 vCPUs (Intel Xeon), summing to 3.5 min.", "r²SCAN+rVV10 single point with band energies (10 atoms, 50 k-points, bands at 2 k-points): 16 s on 4 vCPUs (Intel Xeon).", "BoltzTraP2, band interpolation and Boltzmann transport (10 atoms, 13 bands, 546 irreducible k-points): 8 s on 4 vCPUs (Intel Xeon).", "Together these used 57 vCPU-minutes."]}}